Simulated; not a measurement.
{"formula": "In2TeSe4", "space_group": "I4/m", "property": "lattice thermal conductivity", "of": {"temperature_K": 300}, "method": {"name": "the phonons' Boltzmann equation with three-phonon, four-phonon and isotope scattering, and wave-like tunnelling between branches, on forces from r²SCAN+rVV10", "program": "The DFT code, phono3py 4.13 and FourPhonon 1.3, with our own scripts for the force constants", "known_error": "In our test of r²SCAN near 300 K on 44 crystals that are bonded in three dimensions, it lay typically 13% above single crystals' measured values and 50% above polycrystals', and one in ten was off by a factor of 2."}, "notes": ["The crystal is taken as perfectly ordered, and any mixing of its elements on one kind of site, as in a solid solution, would usually lower the conductivity, and greatly if their masses differ widely.", "The conductivity is a mean over directions, for the perfect lattice as it is at 0 K, whether or not that survives to this temperature.", "The force constants were fitted to the forces in 148 randomly displaced supercells, with Born charges found by perturbation theory with r²SCAN.", "The strongest bonds set the cubic forces' share, which says little of a loosely held atom.", "The carriers' medians are weighted by the heat that each mode carries, and that of the free path needn't be the product of the other two. These medians follow whichever modes still carry the heat, so more scattering can raise them.", "Branches are counted from the lowest at each wavevector.", "The phonons' mesh has 1,782 wavevectors, and a listed mode's share of the heat is that of all its equivalent wavevectors together. The modes nearest Γ also stand for the longer waves that the mesh misses, so their shares, and those of the lowest frequencies, depend on the mesh.", "Tunnelling between branches is in the conductivity, and is left out of the shares of the heat and of the medians.", "The grains' walls are taken to scatter every phonon. The values by axis within one grain have the bulk crystal's tunnelling.", "Wavevectors q are in the reciprocal axes of the conventional cell.", "The values leave out spin–orbit coupling.", "The remaining notes are on the crystal's structure and ground state.", "The gap in r²SCAN+rVV10 is typically 20 to 30% too narrow, by our tests."], "structure": {"cell": {"a": 7.566, "c": 6.965}, "sites": [["In", "4d", 0, 0.5, 0.25], ["Te", "2a", 0, 0, 0], ["Se", "8h", 0.1891, 0.3236, 0]], "relaxed_in": "r²SCAN+rVV10", "starting_structure": "a calculated one from the Alexandria database"}, "values": {"conductivity_W_per_m_K": 3.3, "conductivity_by_axis_W_per_m_K": {"a": 2.9, "b": 2.9, "c": 4.0}, "isotopically_pure_conductivity_W_per_m_K": 3.3, "conductivity_in_100_nm_grains_W_per_m_K": 2.1, "conductivity_by_axis_within_one_100_nm_grain_W_per_m_K": {"a": 1.8, "b": 1.8, "c": 2.5}, "frequency_below_which_heat_is_carried_in_100_nm_grains_cm-1": {"50%": 40, "90%": 109}, "percent_of_heat_by_the_lowest_three_branches_in_100_nm_grains": 62, "lattice_thermal_diffusivity_mm2_per_s": 2.3, "isochoric_heat_capacity_MJ_per_m3_K": 1.4, "heat_carriers": {"median_free_path_nm": 51, "median_speed_km_per_s": 1.6, "median_lifetime_ps": 30, "percent_of_heat_capacity_that_carries_half_the_heat": 1.3}, "frequency_below_which_heat_is_carried_cm-1": {"50%": 32, "90%": 78}, "percent_of_heat_by_frequency_cm-1": {"0 to 20": 27, "20 to 40": 39, "40 to 60": 13, "60 to 80": 12, "80 to 100": 2, "100 to 120": 1, "120 to 140": 3, "over 140": 3}, "percent_of_heat_by_branch": {"1": 23, "2": 26, "3": 24, "4": 2, "5": 6, "6": 3, "7 to 21": 15}, "modes_that_carry_the_most_heat": [{"branch": 3, "at": "q = (1/9, 0, 1/11)", "equivalent_wavevectors": 8, "frequency_cm-1": 20, "speed_km_per_s": 3.0, "lifetime_ps": 61, "percent_of_heat": 2.6}, {"branch": 3, "at": "q = (1/9, 0, 0)", "equivalent_wavevectors": 4, "frequency_cm-1": 15, "speed_km_per_s": 3.0, "lifetime_ps": 100, "percent_of_heat": 2.5}, {"branch": 2, "at": "q = (1/9, 0, 1/11)", "equivalent_wavevectors": 8, "frequency_cm-1": 14, "speed_km_per_s": 2.1, "lifetime_ps": 120, "percent_of_heat": 2.4}, {"branch": 3, "at": "q = (1/9, 0, 2/11)", "equivalent_wavevectors": 8, "frequency_cm-1": 33, "speed_km_per_s": 3.3, "lifetime_ps": 48, "percent_of_heat": 1.9}, {"branch": 1, "at": "q = (1/9, 0, 0)", "equivalent_wavevectors": 4, "frequency_cm-1": 8, "speed_km_per_s": 1.6, "lifetime_ps": 250, "percent_of_heat": 1.7}, {"branch": 2, "at": "q = (1/9, 0, 0)", "equivalent_wavevectors": 4, "frequency_cm-1": 8, "speed_km_per_s": 1.8, "lifetime_ps": 180, "percent_of_heat": 1.6}, {"branch": 1, "at": "q = (1/9, 0, 1/11)", "equivalent_wavevectors": 8, "frequency_cm-1": 10, "speed_km_per_s": 1.6, "lifetime_ps": 140, "percent_of_heat": 1.6}, {"branch": 3, "at": "q = (1/9, 1/9, 1/11)", "equivalent_wavevectors": 8, "frequency_cm-1": 23, "speed_km_per_s": 2.7, "lifetime_ps": 49, "percent_of_heat": 1.5}], "heat_capacity_weighted_anharmonic_linewidth_percent_of_frequency": 1.9, "cubic_forces_at_classical_thermal_displacements_percent_of_harmonic": 18, "four_phonon_percent_of_heat_carrying_phonons_scattering": 11, "tunnelling_percent_of_conductivity": 2}, "ground_state": {"method": "r²SCAN+rVV10", "program": "dft", "energy_above_hull_meV_per_atom": 0, "magnetic_order": "none"}, "notes_on_the_results": {"notes": ["The conductivity would be 13% higher without four-phonon scattering, and 1% lower in the relaxation-time approximation.", "Our own correction for the longest sound waves, which phono3py's mesh samples poorly, gives 9% of the conductivity.", "Tunnelling isn't calculated again for the mean values without four-phonon scattering, with one isotope of each element and in grains, but is held at 0.08 W/(m K).", "By the fitted force constants, the lowest optical mode at Γ is 51 cm⁻¹, with 70% of its kinetic energy on In and 30% on Se; and the lowest mode of the waves that double the cell, at q = (1/2, 0, 1/2), is 33 cm⁻¹, moving the atoms mostly perpendicular to c, with 37% of its kinetic energy on Se, 34% on In and 29% on Te. Under 40 cm⁻¹ the fit can be off by tens of cm⁻¹, and can hide a weak instability.", "A separate calculation of its harmonic spectrum, by frozen waves, found no imaginary mode at its own wavevectors."]}, "run_times": {"this_property": ["Drawing of randomly displaced supercells: 1 s on 4 vCPUs (AMD EPYC).", "r²SCAN+rVV10 single point, 112 runs: from 8 s (28 atoms, 9 k-points) to 31 s (21 atoms, 36 k-points) on 16 vCPUs (AMD EPYC), summing to 24 min.", "r²SCAN+rVV10 single point, 40 runs: from 17 s (21 atoms, 12 k-points) to 29 s (21 atoms, 9 k-points) on 4 vCPUs, summing to 15 min.", "r²SCAN DFPT permittivity and Born charges with their ground state (7 atoms, 72 k-points, 6×6×6 k-mesh for the density and further k-points of its own for the field's response): 28 s on 16 vCPUs (AMD EPYC).", "phono3py and FourPhonon, phonon Boltzmann transport with three-phonon scattering and randomly sampled four-phonon processes, after a fit of force constants to given forces (7 atoms, 1,782 three-phonon q-points): 3.5 min on 16 vCPUs (AMD EPYC).", "Together these used 8.6 vCPU-hours."]}}